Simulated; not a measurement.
{"formula": "Cs2CmBr6", "space_group": "P-3m1", "property": "relaxed structure and formation energy", "method": {"name": "r²SCAN+rVV10", "program": "dft", "known_error": "On compounds of Pa to Cm in our tests, with or without rVV10, it missed over 50 measured formation enthalpies by 0.07 to 0.08 eV per atom and 147 volumes by 2.2% on average."}, "notes": ["DFT took every step of the relaxation. No distortion of lower symmetry was looked for, except any that an order of spins or orbitals brings, so the crystal may be unstable against one.", "The values with spin–orbit coupling rest on a further run, with no atom moved and the spins started along c. All the others leave it out. With Pa to Cm we haven't tested the coupling's effect on the formation energy against measurement, and it can differ much between functionals and between programs.", "The hull is built from a list of measured and predicted phases of these elements, in the same method. Most of those were relaxed by a learned potential and then loosely by DFT, which in a few left the potential's cell as it was.", "In our tests the cohesive energies of Th to Cm missed by up to 1 eV per atom.", "The density takes Cm's mass number as 247.", "The states at the Fermi level are averaged over about 0.1 eV.", "Nearly all the compounds of Cm from which the hull is built are copies of like elements' compounds, so a missing competing phase is likelier than usual.", "A partly filled 5f shell has several states in r²SCAN, and a calculation can end in one that is up to 0.1 eV per atom above the lowest, with another gap and another ranking of the magnetic orders.", "The moments on curium are the spins alone, without the orbital moment, which opposes the spin and is usually as large or larger. The real moments on curium, and their order, may be quite different, or they may vanish.", "Curium has no stable isotope, so this crystal is radioactive."], "caution": "Some of these results are doubtful; see the notes after them.", "values": {"formation_energy_eV_per_atom": -1.808, "energy_above_hull_meV_per_atom": 73, "cohesive_energy_eV_per_atom": 3.43, "band_gap_eV": 0.0, "states_at_fermi_level_per_eV_per_atom": 0.63, "unenhanced_sommerfeld_coefficient_mJ_per_K2_per_mol_of_atoms": 1.49, "density_g_per_cm3": 5.1, "volume_Å3_per_atom": 35.92, "magnetic_order": "ferromagnetic", "kind_of_order_is_decided_in_this_method": true, "net_moment_μB_per_formula_unit": 6.0, "formation_energy_with_spin_orbit_eV_per_atom": -1.812, "band_gap_with_spin_orbit_eV": 0.0, "states_at_fermi_level_with_spin_orbit_per_eV_per_atom": 0.61, "dimensions_of_bonding": 3, "is_polar": false, "nearest_neighbours_Å": {"Cm–Br": 2.79, "Cs–Br": 3.82}, "neighbours": {"Cs": "12 Br (9 at 3.82 and 3 at 3.85 Å) [CsBr₁₂ anticuboctahedron]", "Cm": "6 Br at 2.79 Å [CmBr₆ octahedron]", "Br": "1 Cm at 2.79 Å and 4 Cs (3 at 3.82 and 1 at 3.85 Å)"}, "lowest_mixture_of_other_formulas": [{"formula": "Cs2CmBr5", "space_group": "Pnma", "share_of_atoms": 0.593, "formation_energy_eV_per_atom": -2.107, "structure_is_by_analogy": true}, {"formula": "CsBr3", "space_group": "Pnma", "share_of_atoms": 0.222, "formation_energy_eV_per_atom": -1.102, "structure_is_from": "the Materials Project"}, {"formula": "CsCm2Br7", "space_group": "Pnma", "share_of_atoms": 0.185, "formation_energy_eV_per_atom": -2.091, "structure_is_by_analogy": true}], "energy_above_that_mixture_meV_per_atom": 73}, "structure": {"cell": {"a": 7.638, "c": 6.398}, "sites": [["Cs", "2d", "1/3", "2/3", 0.2532], ["Cm", "1a", 0, 0, 0], ["Br", "6i", 0.1732, 0.8268, 0.7501]], "relaxed_in": "r²SCAN+rVV10", "before_relaxation": {"source": "a guess, made by putting other elements into another crystal's structure, with its cell estimated from like compounds, by learned potentials and a fit to DFT's volumes", "space_group": "P-3m1", "cell": {"a": 7.829, "c": 6.408}, "sites": [["Cs", "2d", "1/3", "2/3", 0.2702], ["Cm", "1a", 0, 0, 0], ["Br", "6i", 0.1692, 0.8308, 0.7602]]}}, "notes_on_the_results": {"notes": ["The formation energy is relative to bcc Cs, antiferromagnetic distorted double hcp Cm and solid Br₂.", "Another structure of this formula, one built by analogy with a form of Cs₂NpBr₆, in space group Fm-3m, lies 5 meV per atom below the crystal, which counts as a tie, and has nearly the same volume.", "The relaxed crystal is itself among the listed phases, one built by analogy with a form of Cs₂CeCl₆.", "r²SCAN puts the filled 5f levels of curium too high and the empty ones too low, which can close a gap, and then makes its magnetic order unreliable. Such salts are usually insulators, so the real crystal may well have a gap.", "r²SCAN+rVV10 can choose the wrong magnetic order in a metal."]}, "run_times": {"relaxation_and_ground_state": ["r²SCAN+rVV10 single point, 2 runs (9 atoms, spin-polarised): 36 s (80 k-points, light settings) and 45 s (36 k-points) on 4 vCPUs (Intel Xeon).", "r²SCAN+rVV10 single point, 8 runs (spin-polarised, light settings): from 13 s (9 atoms, 150 k-points) to 51 s (9 atoms, 80 k-points) on 16 vCPUs, summing to 3.8 min.", "r²SCAN+rVV10 relaxation, 5 runs (spin-polarised): from 55 s (18 atoms, 192 k-points, 2 steps) to 14 min (36 atoms, 96 k-points, 5 steps) on 16 vCPUs (Intel Xeon), summing to 21 min.", "r²SCAN+rVV10 single point with band energies, 2 runs (9 atoms, 384 k-points, spin-polarised): 27 s (bands at 116 k-points) and 41 s (bands at 12 k-points) on 16 vCPUs.", "r²SCAN+rVV10 single point with density of states (9 atoms, 80 k-points, 640-point k-mesh for the density of states, spin-polarised): 23 s on 16 vCPUs (Intel Xeon).", "r²SCAN+rVV10+SOC single point with density of states (9 atoms, 80 k-points, 640-point k-mesh for the density of states): 1.8 min on 16 vCPUs (Intel Xeon).", "Together these used 7.6 vCPU-hours."]}}